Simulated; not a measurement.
{"formula": "La3Pt2AgIn3", "space_group": "P-62m", "property": "electric field gradients and quadrupole couplings", "method": {"name": "r²SCAN", "program": "dft", "known_error": "These runs use's own PAW data, which differ from the ground state's."}, "notes": ["The gradients are for atoms at rest. Vzz is the tensor's principal value of largest size. A coupling is the size of eQVzz/h, for the isotope's tabulated quadrupole moment Q (Stone, IAEA, INDC(NDS)-0833, 2021).", "Spin–orbit coupling is left out, which can move the gradients at and beside Pt and In. In our tests it moved some heavy elements' by next to nothing, and Bi's in Bi₂Se₃ by over half.", "We haven't compared a gradient at Pt with measurement, so the known error doesn't cover it."], "caution": "Some of these results are doubtful; see the notes after them.", "structure": {"cell": {"a": 7.873, "c": 4.118}, "sites": [["La", "3f", 0.4199, 0, 0], ["Pt", "2d", "1/3", "2/3", 0.5], ["Ag", "1a", 0, 0, 0], ["In", "3g", 0.7468, 0, 0.5]], "relaxed_in": "r²SCAN", "starting_structure": "a calculated one from the Open Quantum Materials Database"}, "values": {"sites": {"La": {"Vzz_1e21_V_per_m2": -7.01, "asymmetry": 0.41, "isotope": "139La", "quadrupole_coupling_size_MHz": 34.9, "highest_NQR_line_MHz": 7.36}, "Pt": {"Vzz_1e21_V_per_m2": 42.8, "asymmetry": 0.0, "Vzz_axis": "along c"}, "Ag": {"Vzz_1e21_V_per_m2": 2.34, "asymmetry": 0.0}, "In": {"Vzz_1e21_V_per_m2": -6.91, "asymmetry": 0.46, "isotope": "115In", "quadrupole_coupling_size_MHz": 129, "highest_NQR_line_MHz": 21.1}}}, "ground_state": {"method": "r²SCAN", "program": "dft", "energy_above_hull_meV_per_atom": 0, "magnetic_order": "none"}, "notes_on_the_results": {"notes": ["By Löwdin's projections in the DFT code, Pt's d orbitals hold 9.01 electrons, and dxy + dx²−y² − (dxz + dyz)/2 − dz² is +0.02, with z along the axis of Vzz. These counts move charge from anions to cations, so they compare only between sites with like neighbours, and to about 0.03 electron. A positive imbalance makes Vzz more positive, but uneven p orbitals, which aren't counted, often outweigh it.", "The gradient at Pt is what is left of large parts that cancel.", "At La, Ag and In, a coarser mesh of k-points may change the gradient by up to a quarter, or by 0.04 × 10²¹ V/m² where it is small."]}, "run_times": {"this_property": ["r²SCAN single point with electric field gradients (9 atoms, 2,420 k-points): 2.5 min on 4 vCPUs (Intel Xeon).", "r²SCAN single point with electric field gradients on a coarser k-mesh as a check (9 atoms, 1,024 k-points): 50 s on 4 vCPUs (Intel Xeon).", "r²SCAN single point (9 atoms, 588 k-points): 39 s on 4 vCPUs (AMD EPYC).", "Together these used 16 vCPU-minutes."]}}